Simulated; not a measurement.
{"formula": "Pd6P", "space_group": "P2_1/c", "property": "optical response and colour of a metal", "method": {"name": "r²SCAN", "program": "dft", "known_error": "In our tests on 21 metals, its reflectance near 633 nm missed the measured one by 4 percentage points in the median, but by 19 to 28 in copper, TiN and AuAl₂, and in an earlier test by 38 in VN."}, "notes": ["The spectrum is that of independent particles, without local fields or spin–orbit coupling. The free electrons' damping isn't calculated, but taken as 0.1 eV. The transitions between bands are smeared by 0.1 eV, and their lifetimes, which would smooth peaks and dips, are left out.", "A reflectance is a flat surface's at normal incidence, and the colour is that of its mirror reflection in daylight. They and ε are means over polarisations. The film is free-standing and has that mean ε, and the sunlight is AM1.5G. The sphere is far smaller than the wavelength, and a value for a range is a mean over photon energy.", "The lowest plasmon is taken as the first energy at which ε₁ rises through zero with an ε₂ under 2, or under 5 if that zero is sharp."], "values": {"unscreened_plasma_energy_of_free_electrons_eV": 3.3, "least_unscreened_plasma_energy_over_polarisations_eV": 3.17, "polarisation_of_plasmon_and_onset": "none, as they are those of the mean ε", "lowest_plasmon_eV": null, "interband_onset_eV": null, "reflectance_percent": {"450 nm": 54, "550 nm": 56, "633 nm": 60, "650 nm": 61}, "permittivity_at_633_nm": {"ε1": -6.5, "ε2": 18}, "interband_ε2": {"0.5 eV": 89, "0.75 eV": 55, "1 eV": 43, "1.25 eV": 34, "1.5 eV": 27, "2 eV": 18, "3 eV": 11, "5 eV": 5.2}, "plasmonic_quality_−ε1/ε2_at_633_nm": 0.35, "colour_CIELAB": {"L*": 80, "a*": 2, "b*": 3, "C*": 3}, "sunlight_absorbed_by_an_opaque_piece_percent": 37, "daylight_through_a_10_nm_film_percent": 26, "width_of_hyperbolic_range_eV": 0.0, "absorption_of_a_small_sphere_in_water_um2_per_um3": {"400 to 700 nm": 18, "700 to 1350 nm": 4.6}, "mean_interband_ε2_from_800_to_2500_nm": 45}, "structure": {"cell": {"a": 5.686, "b": 9.524, "c": 8.275, "beta": 110.24}, "sites": [["Pd", "4e", 0.0293, 0.1326, 0.0686], ["Pd", "4e", 0.1206, 0.0807, 0.7514], ["Pd", "4e", 0.2119, 0.1334, 0.435], ["Pd", "4e", 0.2738, 0.6349, 0.0683], ["Pd", "4e", 0.3665, 0.5808, 0.7511], ["Pd", "4e", 0.4589, 0.635, 0.4343], ["P", "4e", 0.3764, 0.2383, 0.2508]], "relaxed_in": "r²SCAN", "starting_structure": "a measured one from the Crystallography Open Database"}, "ground_state": {"method": "r²SCAN", "program": "dft", "energy_above_hull_meV_per_atom": 0, "magnetic_order": "none"}, "notes_on_the_results": {"notes": ["The free electrons' plasma energy is 3.30 eV (3.4 along b, 3.3 at 42° from a and 3.2 at 22° from c). The mean ε₁ first rises through zero at 6.16 eV, but with an ε₂ of 3.7 that is too damped to count as a plasmon. With such a loss a zero counts only if its width is under a fifth of its energy, and this one's width is more than that energy. The mean ε has no plasmon up to 24 eV.", "The mean ε₂ of the transitions between bands is already over 1 at 0.3 eV, the lowest energy that is looked at, so no onset is given.", "The absorption of a small sphere of it in water has no strong, clear peak between 0.5 and 5 eV, but rises to 87 μm² per μm³ by 5 eV. The sphere's plasmon needs ε₁ near −3.5 and a small ε₂.", "From 6.09 eV to 6.35 eV, ε₁ is negative for one polarisation and positive for another. But to count as hyperbolic it has to be larger in size than ε₂ in both, and no such range is 0.05 eV wide. Within that stretch it comes nearest at 6.19 eV, where ε is −0.13 + 3.8i at 49° from c and 0.12 + 3.4i at 29° from a."]}, "run_times": {"this_property": ["r²SCAN single point with independent-particle optics (28 atoms, 144 k-points, 248 empty bands): 4.0 h on 16 vCPUs (AMD EPYC)."]}}